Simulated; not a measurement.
{"formula": "VSbS4", "space_group": "C2/m", "property": "vacancy", "of": {"defect": "S vacancy", "site": ["S", "4i", 0.3832, 0, 0.7258], "charge": 0}, "method": {"name": "r²SCAN+rVV10 supercell, relaxed in a fixed cell", "program": "dft", "known_error": "In 25 pure metals the vacancy's energy was 0.3 eV from the measured one on average and up to 1.1 eV off, and five vacancies other than O's in compounds with a gap were 0.2 to 1.1 eV too low; no alloy or metallic compound was checked, and of magnetic compounds only two oxides, whose O vacancies were 0.3 and 0.9 eV too high."}, "notes": ["It is in an antiferromagnetic supercell of 60 atoms that repeats every 11.1 Å.", "In the compound the chemical potential of S is at most its element's, and wherever it is lower, the vacancy costs less by as much.", "Only the neutral defect was calculated, though in a crystal with a gap a charged one may cost less.", "An element's sites are numbered in the order in which the structure lists them.", "The values leave out spin–orbit coupling.", "The remaining notes are on the crystal's structure and ground state.", "Without a U, the gap in r²SCAN+rVV10 of a compound with moments on an open d shell can be several times too narrow.", "r²SCAN+rVV10 can choose the wrong magnetic order, or give one to a crystal that really has none."], "values": {"formation_energy_with_its_atom_put_in_its_element_eV": 1.59, "the_same_with_no_atom_moved_eV": 2.61, "element_as": "orthorhombic S₈ (space group Fddd)", "change_of_net_moment_muB": 0.0}, "structure": {"cell": {"a": 13.086, "b": 3.503, "c": 6.252, "beta": 117.8}, "sites": [["V", "2a", 0, 0, 0], ["Sb", "2d", 0, 0.5, 0.5], ["S", "4i", 0.1236, 0, 0.8055], ["S", "4i", 0.3832, 0, 0.7258]], "relaxed_in": "r²SCAN+rVV10", "starting_structure": "a calculated one from the Alexandria database"}, "ground_state": {"method": "r²SCAN+rVV10", "program": "dft", "energy_above_hull_meV_per_atom": 23, "magnetic_order": "antiferromagnetic"}, "notes_on_the_results": {"notes": ["Of the sites that DFT relaxed, the cheapest is S2.", "Relaxing moves the nearest atoms: 2 V by 0.36 Å outwards; 1 Sb by 0.34 Å inwards.", "The crystal's gap in r²SCAN+rVV10 is 0.60 eV, and the vacancy leaves 2.0 electrons in it, about 0.3 eV above the valence band.", "A learned potential (PET-OMat) gave DFT its first guesses, and found no other low minimum by pushing the atoms around this vacancy. DFT also started from the undistorted crystal, and that gave the form that counts. Also relaxed: S2 from its first guess, 0.03 eV higher (its largest move is V's 0.50 Å and its highest filled level lies about 0.3 eV above the valence band); S1, 0.12 eV higher (its largest move is V's 0.29 Å and its highest filled level lies about 0.2 eV above the valence band)."]}, "run_times": {"this_property": ["The learned potential PET-OMat, relaxations of a supercell with a vacancy (59 atoms, 2 defect positions): 39 s on 16 vCPUs (AMD EPYC).", "r²SCAN+rVV10 relaxation in a fixed cell, 4 runs (8 k-points, spin-polarised): from 1.8 min (59 atoms, 6 steps) to 3.8 min (59 atoms, 9 steps) on 16 vCPUs (Intel Xeon), summing to 9.7 min.", "r²SCAN+rVV10 single point, 8 runs (spin-polarised): from 9 s (12 atoms, 40 k-points) to 7.2 min (59 atoms, 48 k-points) on 16 vCPUs (Intel Xeon), summing to 21 min.", "Together these used 8.4 vCPU-hours.", "Its runs, timed or not, include those on the perfect crystal, but not any shared ones behind its element's energy."]}}